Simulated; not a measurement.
{"formula": "Zr2Ir5AlB2", "space_group": "P4/mbm", "property": "electric field gradients and quadrupole couplings", "method": {"name": "r²SCAN", "program": "dft", "known_error": "These runs use's own PAW data, which differ from the ground state's."}, "notes": ["The gradients are for atoms at rest. Vzz is the tensor's principal value of largest size. A coupling is the size of eQVzz/h, for the isotope's tabulated quadrupole moment Q (Stone, IAEA, INDC(NDS)-0833, 2021). A site's number counts its element's sites in the structure's order.", "Spin–orbit coupling is left out, which can move the gradients at and beside Ir. In our tests it moved some heavy elements' by next to nothing, and Bi's in Bi₂Se₃ by over half."], "caution": "Some of these results are doubtful; see the notes after them.", "values": {"sites": {"Zr": {"Vzz_1e21_V_per_m2": 4.47, "asymmetry": 0.02, "isotope": "91Zr", "quadrupole_coupling_size_MHz": 19.0, "highest_NQR_line_MHz": 5.7}, "Ir1": {"Vzz_1e21_V_per_m2": 13.2, "asymmetry": 0.3, "Vzz_axis": "along c", "isotope": "191Ir", "quadrupole_coupling_size_MHz": 261, "highest_NQR_line_MHz": 132}, "Ir2": {"Vzz_1e21_V_per_m2": 12.3, "asymmetry": 0.45, "Vzz_axis": "along c", "isotope": "191Ir", "quadrupole_coupling_size_MHz": 242, "highest_NQR_line_MHz": 125}, "Al": {"Vzz_1e21_V_per_m2": 0.63, "asymmetry": 0.0, "isotope": "27Al", "quadrupole_coupling_size_MHz": 2.24, "highest_NQR_line_MHz": 0.673}, "B": {"Vzz_1e21_V_per_m2": -0.28, "asymmetry": 0.11, "isotope": "11B", "quadrupole_coupling_size_MHz": 0.273, "highest_NQR_line_MHz": 0.137}}}, "structure": {"cell": {"a": 9.231, "c": 3.217}, "sites": [["Zr", "4g", 0.1766, 0.6766, 0], ["Ir", "2c", 0, 0.5, 0.5], ["Ir", "8j", 0.07, 0.2162, 0.5], ["Al", "2a", 0, 0, 0], ["B", "4g", 0.3775, 0.8775, 0]], "relaxed_in": "r²SCAN", "starting_structure": "a calculated one from the Alexandria database"}, "ground_state": {"method": "r²SCAN", "program": "dft", "energy_above_hull_meV_per_atom": 53, "magnetic_order": "none"}, "notes_on_the_results": {"notes": ["By Löwdin's projections in the DFT code, Ir1's d orbitals hold 7.85 electrons, and dxy + dx²−y² − (dxz + dyz)/2 − dz² is −0.06, with z along the axis of Vzz; Ir2's d orbitals hold 7.96 electrons, and dxy + dx²−y² − (dxz + dyz)/2 − dz² is −0.05, with z along the axis of Vzz. These counts move charge from anions to cations, so they compare only between sites with like neighbours, and to about 0.03 electron. A positive imbalance makes Vzz more positive, but uneven p orbitals, which aren't counted, often outweigh it.", "The gradient at Ir1 and Ir2 is less sure than the known error says.", "At Zr, Al and B, a coarser mesh of k-points may change the gradient by up to a quarter, or by 0.04 × 10²¹ V/m² where it is small."]}, "run_times": {"this_property": ["r²SCAN single point with electric field gradients (20 atoms, 650 k-points): 3.0 min on 4 vCPUs (Intel Xeon).", "r²SCAN single point with electric field gradients on a coarser k-mesh as a check (20 atoms, 324 k-points): 56 s on 4 vCPUs (Intel Xeon).", "r²SCAN single point (20 atoms, 324 k-points): 17 s on 16 vCPUs (Intel Xeon).", "Together these used 20 vCPU-minutes."]}}